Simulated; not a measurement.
{"material": "amorphous SiO₂/largely crystalline HfO₂ with an oxide layer of 75% Eu and 25% U", "family": "dipole layers between amorphous silica and largely crystalline hafnia", "design": {"dopant": "Eu", "codopant": "U", "share": 25}, "added_cations_1e14_per_cm2": {"Eu": 5.44, "U": 1.81}, "method": "Learned potentials made this structure. NEP89 quenched the two films, and PET-MAD relaxed them, and then, with every mass set to 25 u, melted the middle of the stack at 5000 K, held it at 3200 K for 4.5 ps, cooled it to 1400 K in 9 ps and then to 100 K, and relaxed it. r²SCAN in VASP at 420 eV (PAW, Γ point, dipole correction) then relaxed it for up to 12 steps, towards 0.12 eV/Å. Atoms tagged 0 stayed where the potentials put them, and those tagged 2 moved as one body. A threshold shift is the vacuum step of a blank, which is the same stack with a layer of HfO₂, less this stack's. The learned potential is poor for open 4f shells, so it melted Y in place of Eu, and only the DFT relaxation tells the two apart. There Eu is trivalent, with its 4f electrons held in the core, so their levels are left out of the gap. Our DFT code has no PAW file of Eu, Gd or Yb with 4f in the core, so VASP calculated these cells. The undoped ones are our DFT code's.", "check_against_measurements": "This method missed its check: for six elements, differences between mean shifts were 0.32 V off, where 0.25 was allowed and predicting no change gives 0.44. That supports a large change's direction, and not its size. The other quantities are unchecked. No measured shift was compared for Eu. No measured shift was compared for U.", "limits": "There is no silicon channel, gate metal or fixed charge, and the layer was put at the interface by hand. The potentials have no explicit long-range electrostatics. PET-MAD's energies favour large dipoles more than r²SCAN's do, so it probably exaggerates differences between layers. The slab's free faces can set its gap. The melt's height is fixed by an assumed volume for each oxide, which the added thickness mostly repeats.", "note": "This is one small glass. Its step scatters from glass to glass by 0.6 to 1.2 V, depending on the layer, so only the mean of many is a prediction. A state's shares are of its weight inside VASP's PAW spheres, and another division would give other shares.", "zero_of_the_shifts": "The blank only adds HfO₂ to HfO₂, which should shift nothing, yet its vacuum step lies 0.26 ± 0.05 V from that of the stack with no layer, for an unknown cause. So the zero of these shifts is unsure by about that much, and those from the blank were mostly more negative than the measured ones.", "threshold_shift_of_all_cells_V": {"mean": -0.337, "standard_error": 0.071, "cells": 123, "mean_from_the_stack_with_no_layer": -0.099}, "r2SCAN": {"vacuum_step_hafnia_less_silica_eV": -0.93, "slab_gap_eV": 0.983, "highest_filled_state_shares": {"O": 0.84, "Si": 0.0, "Hf": 0.06, "U": 0.01, "Eu": 0.09}, "lowest_empty_state_shares": {"O": 0.01, "Si": 0.0, "Hf": 0.0, "U": 0.99, "Eu": 0.0}, "threshold_shift_V": -0.658, "largest_force_left_eV_per_angstrom": 0.555, "dopants": {"Eu": {"effective_coordination_number": 5.01, "oxygen_bond_angstrom": 2.318, "share_of_its_oxygens_on_Si": 0.48, "share_of_its_oxygens_on_Hf": 0.44}, "U": {"effective_coordination_number": 4.83, "oxygen_bond_angstrom": 2.041, "share_of_its_oxygens_on_Si": 0.3, "share_of_its_oxygens_on_Hf": 0.3}}, "Si_O_Si_bridges": 38, "oxygens_on_one_Si": 19, "O_O_bonds": 0}, "structure_from_the_learned_potentials": {"cell_angstrom": [10.5, 10.5, 30.0], "elements": "O Si O O Si O O O O O O O Si Si O O Si Si O O Si O O O O O O Si Si O Si Si O Si Si Si O Si O O O Si Si O O O O O Si Si O O Si Si O O O O O O Si O O O O Si O O O O Si O O O O Hf O O Hf O O O O O O O Hf O O O O O O Hf O O O O Hf O O O Hf Hf O O Hf Hf O O O O O O O O Hf O Hf O Hf Hf O Hf O Hf O Hf O Hf Hf O Hf O O Hf O Hf Hf O O Hf O Hf O O O O U O O O O Eu O Eu O O O Eu O U Eu O Eu O Eu", "tags": "11101010001001110000010010011111101100010101111100010010000101001011001012222211221111222121212211221211112221111112122212222121211121212221121111111111111111111111111", "positions_angstrom": [[2.26, 5.83, 9.861], [2.446, 9.845, 10.325], [2.45, 10.281, 16.848], [10.174, 3.996, 5.474], [4.869, 9.991, 15.294], [6.128, 1.006, 5.951], [4.847, 1.992, 9.665], [4.032, 7.667, 8.575], [0.287, 7.834, 7.789], [8.171, 8.088, 8.139], [6.314, 9.799, 14.486], [9.475, 1.37, 5.865], [5.433, 10.312, 6.846], [4.016, 3.376, 9.585], [9.764, 8.638, 10.167], [4.843, 4.406, 10.564], [9.619, 8.668, 8.539], [2.504, 10.096, 7.107], [2.319, 4.42, 5.852], [2.261, 8.677, 6.305], [0.765, 8.012, 6.245], [7.201, 6.976, 10.295], [1.303, 0.606, 6.734], [10.314, 9.224, 5.634], [7.435, 8.163, 12.651], [5.412, 8.695, 6.528], [7.575, 3.194, 5.775], [3.101, 1.265, 16.826], [1.196, 4.846, 18.688], [4.459, 6.909, 10.972], [7.542, 6.68, 11.866], [4.861, 5.542, 11.716], [10.497, 4.243, 9.982], [4.936, 7.294, 7.271], [2.435, 4.662, 13.374], [1.518, 4.52, 10.496], [6.409, 2.52, 8.078], [6.594, 1.3, 9.139], [6.242, 6.45, 7.718], [2.517, 3.231, 10.29], [8.523, 5.543, 8.697], [10.361, 9.396, 11.516], [10.264, 0.127, 6.518], [7.471, 1.08, 10.39], [1.352, 4.776, 12.089], [5.147, 4.088, 17.889], [6.318, 5.723, 12.386], [4.922, 9.57, 19.205], [9.132, 2.937, 6.182], [0.816, 5.0, 6.106], [6.099, 10.469, 8.328], [1.018, 10.411, 10.922], [6.217, 2.586, 6.452], [9.75, 4.507, 8.571], [8.318, 5.802, 18.058], [9.269, 3.171, 7.786], [0.504, 5.069, 7.704], [4.152, 6.164, 6.394], [0.719, 6.55, 5.541], [2.317, 8.244, 10.566], [3.755, 4.588, 6.625], [1.551, 5.531, 14.406], [2.544, 9.824, 8.699], [3.454, 4.271, 8.188], [9.225, 10.387, 12.202], [7.463, 6.754, 8.71], [3.666, 9.424, 14.384], [9.896, 2.89, 15.392], [3.888, 0.28, 6.705], [4.923, 3.544, 6.126], [3.248, 7.119, 9.927], [9.679, 10.195, 7.981], [4.118, 0.795, 20.933], [2.796, 2.387, 22.506], [0.07, 2.378, 22.701], [4.2, 7.628, 22.997], [2.828, 0.63, 24.458], [8.08, 0.63, 24.458], [0.106, 2.631, 17.214], [7.394, 10.099, 18.788], [0.064, 5.875, 22.706], [8.074, 4.129, 24.472], [9.211, 4.145, 20.924], [5.014, 6.82, 18.239], [2.014, 2.387, 16.559], [9.389, 6.675, 15.271], [9.447, 4.125, 22.997], [2.824, 4.127, 24.467], [0.389, 0.624, 24.516], [1.263, 0.458, 13.983], [2.788, 5.873, 22.509], [0.845, 8.14, 16.616], [8.037, 5.873, 22.511], [8.416, 5.919, 20.154], [8.047, 2.389, 22.511], [0.071, 9.373, 22.698], [5.298, 9.588, 16.786], [9.476, 9.768, 14.926], [1.538, 2.378, 24.089], [8.077, 7.626, 24.462], [2.568, 5.562, 19.113], [5.636, 7.633, 24.526], [9.922, 6.794, 17.253], [3.331, 9.459, 20.339], [3.864, 1.624, 18.27], [9.692, 8.527, 18.534], [4.2, 4.129, 22.996], [6.789, 2.381, 24.094], [5.317, 9.378, 22.705], [5.379, 1.531, 13.068], [9.234, 0.616, 20.792], [7.615, 8.085, 16.621], [9.602, 7.563, 20.964], [6.567, 2.104, 19.809], [10.116, 2.794, 12.811], [0.386, 7.626, 24.521], [4.744, 5.216, 19.376], [5.64, 0.629, 24.519], [9.452, 7.624, 22.994], [5.633, 4.129, 24.525], [8.618, 9.215, 20.128], [4.206, 0.631, 22.993], [2.825, 7.626, 24.464], [6.784, 5.878, 24.097], [5.321, 2.382, 22.704], [8.415, 2.394, 20.308], [5.313, 5.881, 22.71], [6.182, 8.308, 18.205], [2.794, 9.376, 22.508], [7.124, 4.003, 17.603], [0.939, 9.677, 18.076], [6.638, 1.97, 16.971], [1.537, 9.374, 24.089], [1.795, 8.463, 19.484], [8.046, 9.376, 22.509], [2.874, 2.175, 20.186], [0.383, 4.125, 24.523], [9.457, 0.625, 22.991], [6.787, 9.378, 24.091], [10.343, 0.757, 17.604], [7.262, 7.705, 19.897], [1.533, 5.873, 24.093], [2.723, 3.12, 13.652], [5.863, 0.894, 18.459], [3.799, 7.573, 20.946], [3.92, 3.875, 20.753], [8.88, 6.005, 12.39], [0.394, 8.472, 12.733], [8.065, 8.316, 14.728], [1.266, 3.272, 19.128], [8.866, 3.036, 18.417], [7.893, 1.527, 13.864], [7.14, 4.295, 15.697], [3.27, 1.166, 12.969], [1.869, 0.45, 19.688], [10.032, 4.871, 13.823], [0.552, 4.934, 17.188], [4.298, 1.124, 15.601], [3.854, 5.334, 12.954], [1.5, 8.778, 14.586], [6.703, 4.92, 19.878], [9.891, 1.243, 13.897], [6.885, 0.209, 12.305], [0.086, 5.845, 19.399], [1.611, 6.777, 20.761], [3.608, 10.495, 11.186], [6.193, 2.53, 14.886]]}, "structure_after_r2SCAN": {"cell_angstrom": [10.5, 10.5, 30.0], "elements": "O Si O O Si O O O O O O O Si Si O O Si Si O O Si O O O O O O Si Si O Si Si O Si Si Si O Si O O O Si Si O O O O O Si Si O O Si Si O O O O O O Si O O O O Si O O O O Si O O O O Hf O O Hf O O O O O O O Hf O O O O O O Hf O O O O Hf O O O Hf Hf O O Hf Hf O O O O O O O O Hf O Hf O Hf Hf O Hf O Hf O Hf O Hf Hf O Hf O O Hf O Hf Hf O O Hf O Hf O O O O U O O O O Eu O Eu O O O Eu O U Eu O Eu O Eu", "tags": "11101010001001110000010010011111101100010101111100010010000101001011001012222211221111222121212211221211112221111112122212222121211121212221121111111111111111111111111", "positions_angstrom": [[2.288, 5.779, 9.935], [2.421, 9.799, 10.326], [1.73, 10.073, 16.638], [10.174, 3.996, 5.474], [4.212, 9.898, 14.988], [6.128, 1.006, 5.951], [4.839, 1.975, 9.666], [4.032, 7.667, 8.575], [0.287, 7.834, 7.789], [8.171, 8.088, 8.139], [5.574, 9.603, 14.051], [9.475, 1.37, 5.865], [5.433, 10.312, 6.846], [3.992, 3.356, 9.581], [9.765, 8.648, 10.135], [4.777, 4.397, 10.591], [9.619, 8.668, 8.539], [2.504, 10.096, 7.107], [2.319, 4.42, 5.852], [2.261, 8.677, 6.305], [0.765, 8.012, 6.245], [7.145, 6.894, 10.282], [1.303, 0.606, 6.734], [10.314, 9.224, 5.634], [7.459, 7.924, 12.595], [5.412, 8.695, 6.528], [7.575, 3.194, 5.775], [2.295, 1.088, 16.52], [0.412, 4.816, 18.18], [4.471, 6.939, 10.962], [7.574, 6.449, 11.784], [4.818, 5.559, 11.707], [10.505, 4.227, 9.979], [4.936, 7.294, 7.271], [2.388, 4.815, 13.448], [1.508, 4.478, 10.527], [6.409, 2.52, 8.078], [6.594, 1.3, 9.139], [6.242, 6.45, 7.718], [2.494, 3.164, 10.305], [8.523, 5.543, 8.697], [10.231, 9.395, 11.52], [10.264, 0.127, 6.518], [7.398, 1.127, 10.435], [1.368, 4.633, 12.14], [4.301, 4.037, 17.542], [6.275, 5.649, 12.401], [4.04, 9.509, 18.793], [9.132, 2.937, 6.182], [0.816, 5.0, 6.106], [6.099, 10.469, 8.328], [1.028, 10.384, 11.041], [6.217, 2.586, 6.452], [9.75, 4.507, 8.571], [7.517, 5.638, 17.857], [9.269, 3.171, 7.786], [0.504, 5.069, 7.704], [4.152, 6.164, 6.394], [0.719, 6.55, 5.541], [2.28, 8.206, 10.536], [3.755, 4.588, 6.625], [1.449, 5.815, 14.323], [2.544, 9.824, 8.699], [3.454, 4.271, 8.188], [9.031, 10.354, 12.097], [7.463, 6.754, 8.71], [3.045, 9.171, 14.183], [9.072, 2.874, 15.187], [3.888, 0.28, 6.705], [4.923, 3.544, 6.126], [3.242, 7.1, 9.916], [9.679, 10.195, 7.981], [3.274, 0.697, 20.578], [1.986, 2.278, 22.15], [-0.74, 2.27, 22.344], [3.39, 7.519, 22.64], [2.018, 0.521, 24.101], [7.27, 0.522, 24.101], [-0.704, 2.484, 16.969], [6.548, 10.03, 18.593], [-0.746, 5.766, 22.349], [7.264, 4.02, 24.116], [8.395, 4.045, 20.568], [4.209, 6.762, 17.838], [1.186, 2.186, 16.218], [8.643, 6.646, 14.994], [8.637, 4.016, 22.64], [2.014, 4.018, 24.11], [-0.42, 0.515, 24.16], [0.517, 0.328, 13.992], [1.978, 5.764, 22.153], [0.058, 7.971, 16.482], [7.228, 5.764, 22.154], [7.523, 5.802, 19.906], [7.237, 2.28, 22.154], [-0.739, 9.264, 22.341], [4.815, 9.58, 16.445], [8.305, 9.549, 14.696], [0.728, 2.269, 23.732], [7.267, 7.517, 24.105], [1.774, 5.532, 18.641], [4.826, 7.524, 24.17], [8.998, 6.788, 17.067], [2.504, 9.371, 19.995], [3.087, 1.53, 17.924], [8.859, 8.525, 18.286], [3.39, 4.02, 22.64], [5.979, 2.272, 23.737], [4.507, 9.269, 22.348], [4.569, 1.636, 12.905], [8.443, 0.518, 20.461], [6.987, 7.856, 16.531], [8.768, 7.428, 20.62], [5.77, 2.087, 19.405], [10.161, 2.579, 12.882], [-0.424, 7.518, 24.165], [3.873, 5.173, 18.998], [4.83, 0.52, 24.162], [8.642, 7.515, 22.637], [4.823, 4.02, 24.169], [7.772, 9.127, 19.892], [3.396, 0.522, 22.636], [2.015, 7.517, 24.107], [5.974, 5.77, 23.74], [4.511, 2.273, 22.347], [7.599, 2.28, 20.002], [4.504, 5.772, 22.354], [5.359, 8.241, 17.989], [1.985, 9.268, 22.152], [6.311, 3.927, 17.411], [0.091, 9.606, 17.754], [5.801, 1.959, 16.633], [0.727, 9.265, 23.732], [0.92, 8.45, 19.226], [7.237, 9.268, 22.153], [2.081, 2.102, 19.822], [-0.427, 4.016, 24.166], [8.647, 0.517, 22.635], [5.977, 9.269, 23.734], [9.508, 0.585, 16.946], [6.414, 7.615, 19.63], [0.723, 5.764, 23.736], [2.761, 3.344, 14.005], [5.083, 0.828, 18.086], [3.017, 7.493, 20.567], [3.072, 3.816, 20.376], [8.857, 5.628, 12.168], [0.168, 8.328, 12.622], [7.127, 8.021, 14.583], [0.48, 3.252, 18.69], [8.091, 2.854, 18.12], [7.254, 1.547, 13.56], [6.354, 4.434, 15.567], [2.374, 1.313, 12.772], [1.004, 0.452, 19.285], [9.855, 4.644, 13.873], [-0.266, 4.883, 16.696], [3.488, 0.946, 15.284], [3.813, 5.424, 12.964], [1.126, 8.201, 14.536], [5.815, 4.842, 19.544], [9.183, 1.085, 13.842], [5.961, 0.316, 12.051], [-0.704, 5.795, 18.925], [0.756, 6.665, 20.418], [3.574, 10.458, 11.212], [5.097, 2.83, 14.662]]}, "run_times": ["melt and quench of 2 cells with the learned potential PET-MAD, 64 runs (167 atoms): 3,577 to 6,317 s each on 4 vCPUs (AMD EPYC, Intel Xeon).", "r²SCAN relaxation in VASP, 128 runs (167 atoms): 1,064 to 16,756 s each on 16 vCPUs (AMD EPYC, Intel Xeon).", "HSE06 single point in VASP, 4 runs (167 atoms): 1,799 to 2,546 s each on 16 vCPUs (AMD EPYC)."]}